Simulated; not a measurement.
{"formula": "BiTiTaO6", "space_group": "P-31c", "property": "electronic permittivity and Born charges", "method": {"name": "HSE06 perturbation theory, with the ions held, on the structure from r²SCAN", "program": "dft", "known_error": "In our tests of HSE06 on 19 crystals without moments, the electronic permittivity was typically 2% from the measured one, and at worst 35% too low."}, "notes": ["The indices and the reflectance, at normal incidence, hold well below the gap and above the vibrations, and the polarisability is by Clausius and Mossotti's relation. A single permittivity is a mean over directions, and the single index and the reflectance follow from the mean electronic permittivity. The principal indices are listed lowest first, and the birefringence is their spread.", "Tensors have x along a and y in the plane of a and b, and a Born tensor is that of the atom at its site's listed position, with a row for each direction of the field.", "The structure's stability wasn't tested in HSE06.", "The values leave out spin–orbit coupling.", "The remaining notes are on the crystal's structure and ground state.", "With spin–orbit coupling a gap in r²SCAN is usually too narrow, so it needn't be nearer the real one than the gap without."], "structure": {"cell": {"a": 5.217, "c": 9.897}, "sites": [["Bi", "2b", 0, 0, 0], ["Ti", "2c", "1/3", "2/3", 0.25], ["Ta", "2d", "2/3", "1/3", 0.25], ["O", "12i", 0.0032, 0.3707, 0.1413]], "relaxed_in": "r²SCAN", "starting_structure": "a calculated one from the Alexandria database"}, "values": {"electronic_permittivity": 5.33, "refractive_index": 2.31, "principal_refractive_indices": [2.247, 2.338, 2.338], "birefringence": 0.091, "reflectance_below_the_gap": 0.156, "electronic_polarisability_Å3_per_formula_unit": 16.4, "electronic_permittivity_tensor": [[5.47, 0, 0], [0, 5.47, 0], [0, 0, 5.05]], "born_charges_e": [{"site": "Bi", "mean": 5.47, "tensor": [[5.07, -0.03, 0], [0.03, 5.07, 0], [0, 0, 6.26]]}, {"site": "Ti", "mean": 5.64, "tensor": [[6.37, 0, 0], [0, 6.37, 0], [0, 0, 4.19]]}, {"site": "Ta", "mean": 6.75, "tensor": [[7.59, 0, 0], [0, 7.59, 0], [0, 0, 5.09]]}, {"site": "O", "mean": -2.98, "tensor": [[-3.42, -0.34, 0.91], [-0.31, -2.92, -1.45], [0.87, -1.33, -2.59]]}]}, "ground_state": {"method": "r²SCAN", "program": "dft", "energy_above_hull_meV_per_atom": 21, "magnetic_order": "none"}, "notes_on_the_results": {"notes": ["The remaining notes are on the crystal's structure and ground state.", "Without spin–orbit coupling, a wide gap in r²SCAN of an oxide of Bi is typically within about 10% of the measured edge of absorption."]}, "run_times": {"this_property": ["HSE06 single point (18 atoms, 32 k-points): 13 s on 16 vCPUs (AMD EPYC).", "HSE06 DFPT permittivity and Born charges with their ground state (18 atoms, 32 k-points, further k-points of its own for the field's response): 51 s on 16 vCPUs (AMD EPYC).", "Together these used 17 vCPU-minutes."]}}